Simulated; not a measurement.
{"formula": "Fe4CoNi", "space_group": "C2/m", "property": "relaxed structure and formation energy", "method": {"name": "r²SCAN", "program": "dft", "known_error": "On magnetic metals in our tests, it missed measured formation enthalpies by 0.08 eV per atom and volumes by 2% on average. Its competing phases and elements may have used any of our builds. Put on one zero, their energies agreed within 0.13 meV per atom in nine of ten, but about one magnetic run in fifty ended in another state."}, "notes": ["A learned potential took the relaxation's first steps, and DFT finished it. No distortion of lower symmetry was looked for, except any that an order of spins or orbitals brings, so the crystal may be unstable against one.", "The hull is built from a list of measured and predicted phases of these elements, in the same method. Most of those were relaxed by a learned potential and then loosely by DFT, which in a few left the potential's cell as it was.", "In our tests the cohesive energies of 22 transition metals missed by 0.4 eV per atom on average, and a compound carries its elements' errors in proportion.", "The states at the Fermi level are averaged over about 0.1 eV.", "A label such as Fe1 counts that element's sites, in the structure's order.", "The formation energy is relative to ferromagnetic bcc Fe, ferromagnetic fcc Co (lower in r²SCAN than its usual form) and ferromagnetic fcc Ni.", "Our list of phases has no other structure of this formula, so none was compared.", "r²SCAN puts the magnetic metals Cr, Fe and Co too low in energy beside many of their compounds, so one that has been made can seem unstable, most of all where that element is among its competing phases. In our tests, the formation energies of CoSb, Co₂P, Zr₂Co, HfCo₂, FeGe, FeSi and Cr₃Si lay about 0.1 to 0.2 eV per atom above measured ones, but those of Pt's alloys with Cr or Fe (CrPt₃, FePt, FePt₃ and Fe₃Pt) lay about as far below.", "r²SCAN can give a metal moments that are too large, or that the real one lacks, and can choose the wrong order."], "structure": {"cell": {"a": 9.08, "b": 2.877, "c": 5.581, "beta": 107.91}, "sites": [["Fe", "4i", 0.3343, 0, 0.6693], ["Fe", "4i", 0.3354, 0, 0.1658], ["Co", "2a", 0, 0, 0], ["Ni", "2c", 0, 0, 0.5]], "relaxed_in": "r²SCAN", "before_relaxation": {"source": "a calculated one from the Alexandria database", "space_group": "C2/m", "cell": {"a": 8.988, "b": 2.932, "c": 5.582, "beta": 108.17}, "sites": [["Fe", "4i", 0.333, 0, 0.6686], ["Fe", "4i", 0.3343, 0, 0.1656], ["Co", "2a", 0, 0, 0], ["Ni", "2c", 0, 0, 0.5]]}}, "values": {"formation_energy_eV_per_atom": -0.093, "energy_above_hull_meV_per_atom": 29, "cohesive_energy_eV_per_atom": 4.77, "band_gap_eV": 0.0, "states_at_fermi_level_per_eV_per_atom": 0.73, "unenhanced_sommerfeld_coefficient_mJ_per_K2_per_mol_of_atoms": 1.72, "density_g_per_cm3": 8.16, "volume_Å3_per_atom": 11.56, "magnetic_order": "ferromagnetic", "kind_of_order_is_decided_in_this_method": true, "net_moment_μB_per_formula_unit": 14.1, "dimensions_of_bonding": 3, "is_polar": false, "nearest_neighbours_Å": {"Fe–Co": 2.45, "Fe–Ni": 2.46}, "neighbours": {"Fe1": "2 Co at 2.46 Å, 3 Ni (2 at 2.47 and 1 at 2.89 Å) and 9 Fe at 2.48 to 2.88 Å", "Fe2": "3 Co (2 at 2.45 and 1 at 2.90 Å), 2 Ni at 2.46 Å and 9 Fe at 2.48 to 2.88 Å", "Co": "10 Fe (4 at 2.45, 4 at 2.46 and 2 at 2.90 Å), 2 Ni at 2.79 Å and 2 Co at 2.88 Å", "Ni": "10 Fe (4 at 2.46, 4 at 2.47 and 2 at 2.89 Å), 2 Co at 2.79 Å and 2 Ni at 2.88 Å"}, "lowest_mixture_of_other_formulas": [{"formula": "Fe5Co2", "space_group": "R-3m", "share_of_atoms": 0.583, "formation_energy_eV_per_atom": -0.146, "structure_is_from": "Alexandria"}, {"formula": "FeNi", "space_group": "P4/mmm", "share_of_atoms": 0.309, "formation_energy_eV_per_atom": -0.105, "structure_is_from": "the Materials Project"}, {"formula": "Fe8Ni", "space_group": "I4/mmm", "share_of_atoms": 0.107, "formation_energy_eV_per_atom": -0.044, "structure_is_from": "Alexandria"}], "energy_above_that_mixture_meV_per_atom": 29}, "run_times": {"relaxation_and_ground_state": ["The learned potential PET-OMat, first guess at the structure, which DFT may not use (6 atoms): 7 s on 4 vCPUs (AMD EPYC).", "r²SCAN single point, 2 runs (6 atoms): 8 s (120 k-points, spin-polarised) and 14 s (756 k-points, light settings) on 4 vCPUs (Intel Xeon).", "r²SCAN single point, 32 runs (spin-polarised): from 5 s (6 atoms, 756 k-points, light settings) to 27 s (12 atoms, 392 k-points, light settings) on 16 vCPUs, summing to 8.4 min.", "r²SCAN relaxation, 4 runs (spin-polarised): from 10 s (6 atoms, 525 k-points, 4 steps) to 28 s (6 atoms, 540 k-points, 13 steps) on 16 vCPUs, summing to 77 s.", "r²SCAN single point with band energies, 2 runs (6 atoms, 1,152 k-points, spin-polarised): 21 s (bands at 432 k-points) and 22 s (bands at 433 k-points) on 16 vCPUs (AMD EPYC).", "Together these used 2.8 vCPU-hours."]}}